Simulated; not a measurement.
{"formula": "CaHf2Zr3N6", "space_group": "C2/m", "property": "Bader charges", "method": {"name": "r²SCAN, with Bader's analysis of the density", "program": "our DFT code", "known_error": "In our tests on over 100 crystals, our DFT code's and VASP's mean charges of an element differed by 0.01 e in the median, and by about 0.3 e at most, in perchlorates, where our DFT code's match a calculation with all the electrons."}, "notes": ["Sites are numbered by element in the order of the structure's list, and are given only where an element's atoms differ by 0.05 e or more.", "A Bader charge is not an oxidation state: in a salt it's usually smaller, and in an alloy it also counts how the atoms share the space.", "Our own script averages the atoms' charges, and gives any maximum of the density on a bond between two like atoms of a non-metal or metalloid to those atoms.", "Electrons between the atoms, as in an electride, count as an atom's unless the density has a maximum there.", "The values leave out spin–orbit coupling."], "structure": {"cell": {"a": 14.17, "b": 3.24, "c": 6.534, "beta": 103.31}, "sites": [["Ca", "2a", 0, 0, 0], ["Hf", "4i", 0.335, 0, 0.6666], ["Zr", "2c", 0, 0, 0.5], ["Zr", "4i", 0.3362, 0, 0.1693], ["N", "4i", 0.1693, 0, 0.5786], ["N", "4i", 0.1726, 0, 0.0932], ["N", "4i", 0.496, 0, 0.7338]], "relaxed_in": "r²SCAN", "starting_structure": "a calculated one from the Alexandria database"}, "values": {"mean_charges_e": {"Ca": 1.35, "Hf": 2.16, "Zr": 2.01, "N": -1.95}, "charges_of_unlike_sites_e": {"Zr1": 2.06, "Zr2": 1.98, "N1": -1.99, "N2": -1.95, "N3": -1.92}, "mean_basin_volumes_Å3": {"Ca": 10.3, "Hf": 11.2, "Zr": 11.6, "N": 13.1}}, "ground_state": {"method": "r²SCAN", "program": "our DFT code", "energy_above_hull_meV_per_atom": 46, "magnetic_order": "none"}, "run_times": {"this_property": ["Our DFT code, r²SCAN single point with Bader charges (12 atoms, 648 k-points): 17 s on 16 vCPUs (AMD EPYC)."]}}